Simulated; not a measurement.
{"formula": "CuAg4Au4", "space_group": "I4/mmm", "property": "orbital make-up of the electronic states", "method": {"name": "r²SCAN, with Löwdin's projections of the states", "program": "our DFT code", "known_error": "In our tests on 61 crystals, our DFT code and VASP agreed within 0.05 eV on a centre and 1 point on a share nine times in ten, but another choice of orbitals often changes a share by 10 to 60% of itself, and typically moves a centre by 0.1 eV, or by 0.3 for an early metal's d and 0.7 for a metal's p."}, "notes": ["Our DFT code projects the states on free atoms' orbitals, made orthogonal by Löwdin's method, and our own script averages over energy, so counts and shares are approximate.", "A shell's centre is the mean energy of the middle 80% of its filled states, over all its element's atoms, and its marks are the means around their 10% and 90% points. Its count includes its share of the bonds, so a formally empty shell has one too.", "Energies are from the Fermi level, and states are counted down to −12 eV. A shell may have gaps between its marks, so its centre is a mean and needn't be a level. Weight in a distant band can pull a mark far out, and the centre too.", "Densities of states are of both spins, and are converged to about 5%, except beside narrow peaks and in dips. Those at the Fermi level are averaged over about 0.1 eV, so beside a steep edge they take in its tail.", "These states are calculated without spin–orbit coupling, which would split Au 5d."], "caution": "Some of these results are doubtful; see the notes after them.", "structure": {"cell": {"a": 8.65, "c": 4.039}, "sites": [["Cu", "2a", 0, 0, 0], ["Ag", "8i", 0.3309, 0, 0], ["Au", "8h", 0.3372, 0.3372, 0]], "relaxed_in": "r²SCAN", "starting_structure": "a calculated one from the Alexandria database"}, "values": {"filled_shells": {"Cu 3d": {"electrons_per_atom": 9.8, "centre_eV": -2.32, "lower_mark_eV": -3.9, "upper_mark_eV": -1.8}, "Ag 4d": {"electrons_per_atom": 9.9, "centre_eV": -4.73, "lower_mark_eV": -6.3, "upper_mark_eV": -3.1}, "Au 5d": {"electrons_per_atom": 9.8, "centre_eV": -4.42, "lower_mark_eV": -6.3, "upper_mark_eV": -2.5}}, "states_at_the_fermi_level_per_eV_per_atom": 0.25, "mean_states_per_eV_per_atom_in_ranges_from_the_fermi_level": {"−1.5 to 0 eV": 0.26, "−0.3 to 0 eV": 0.26, "0 to 0.3 eV": 0.26, "0 to 1.5 eV": 0.26}, "shares_at_the_fermi_level_percent": {"Au 5d": 13, "Ag 4d": 7, "Cu 3d": 4, "the rest": 76}, "states_at_the_fermi_level_per_eV_per_atom_of_its_element": {"Cu 3d": 0.094, "Ag 4d": 0.041, "Au 5d": 0.071}}, "ground_state": {"method": "r²SCAN", "program": "our DFT code", "energy_above_hull_meV_per_atom": 30, "magnetic_order": "none"}, "notes_on_the_results": {"notes": ["Within 1.5 eV of the Fermi level the density of states, per eV and atom and averaged over about 0.1 eV, is highest (0.29) at the lower end of that range. Within 1.5 eV of the Fermi level it is lowest (0.24) at +0.80 eV.", "The rest of the states lies in shells that aren't named, such as most elements' outer s, or in no orbital, as between the atoms. At the Fermi level it is so large that the named shells are a poor description. Most metals' empty p shells aren't projected on, so their neighbours' counts and shares take in part of that weight."]}, "run_times": {"this_property": ["Our DFT code, r²SCAN single point with density of states (9 atoms, 10×10×10 k-mesh, 18×18×18 k-mesh for the density of states): 28 s on 16 vCPUs (AMD EPYC)."]}}